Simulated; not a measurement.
{"formula": "CaLaCuTe3", "space_group": "Cmcm", "property": "spin–orbit splittings at the band edges", "method": {"name": "r²SCAN with spin–orbit coupling", "program": "dft", "known_error": "In our tests on 11 semiconductors with no atom heavier than tellurium, r²SCAN's split-off energies were typically 5% under the measured ones (in Carrier and Wei, arXiv:cond-mat/0403409), while its gaps are usually too narrow, and its spin splittings have had only one test against measurement (Sakano et al., arXiv:1205.3005)."}, "notes": ["The bands, and so the gap, were made self-consistent with spin–orbit coupling, with no atom moved.", "The crystal has an inversion, which with time reversal keeps every level twofold, so no band's spins are split.", "Coordinates of k are in the reciprocal axes of the conventional cell.", "The remaining notes are on the crystal's structure and ground state.", "r²SCAN+rVV10 puts Cu's and Ag's filled d levels too high, so such a compound's gap is typically 0.6 to 1.1 eV too narrow, and can close.", "With spin–orbit coupling a gap in r²SCAN+rVV10 is usually too narrow, so it needn't be nearer the real one than the gap without."], "structure": {"cell": {"a": 4.329, "b": 14.123, "c": 11.857}, "sites": [["Ca", "4c", 0, 0.243, 0.25], ["La", "4a", 0, 0, 0], ["Cu", "4c", 0, 0.5274, 0.25], ["Te", "4c", 0, 0.9144, 0.25], ["Te", "8f", 0, 0.3509, 0.5824]], "relaxed_in": "r²SCAN+rVV10", "starting_structure": "a calculated one from the Open Quantum Materials Database"}, "values": {"r²SCAN_gap_without_the_coupling_eV": 0.99, "r²SCAN_gap_with_the_coupling_eV": 0.84, "valence_top_at": "Γ", "conduction_bottom_at": "zone-boundary point k = (0, 1, 0)", "valence_spin_splitting_meV": 0, "valence_spin_splitting_coefficient_α_eV_Å": 0, "conduction_spin_splitting_meV": 0, "conduction_spin_splitting_coefficient_α_eV_Å": 0}, "ground_state": {"method": "r²SCAN+rVV10", "program": "dft", "energy_above_hull_meV_per_atom": 75, "magnetic_order": "none"}, "notes_on_the_results": {"notes": ["Without the coupling, the valence edge at Γ has three levels within 93 meV. With it, the second pair of levels there lies 48 meV lower than the first, and the third 513 meV lower. The closest fit to one threefold level has a split-off energy of 484 meV. That doesn't count as a value, since without the coupling another level lies 556 meV lower, and the coupling here may be strong enough to mingle the two.", "Without the coupling, the conduction edge isn't a threefold level that lies clear of the other bands, so it gets no split-off energy."]}, "run_times": {"this_property": ["r²SCAN single point, 2 runs (12 atoms): 15 s (24 k-points) and 33 s (108 k-points) on 4 vCPUs (Intel Xeon).", "r²SCAN single point with band energies (12 atoms, 24 k-points, bands at 57 k-points): 24 s on 16 vCPUs (Intel Xeon).", "r²SCAN single point with band energies, 2 runs (12 atoms, 24 k-points, bands at 8 k-points): 20 to 27 s each on 4 vCPUs (Intel Xeon).", "r²SCAN+SOC single point with band energies (12 atoms, 24 k-points, with a search for the band edges over many further k-points): 49 s on 16 vCPUs (Intel Xeon).", "Together these used 26 vCPU-minutes."]}}